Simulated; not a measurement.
{"material": "Al₃Sc(111) on YAlO₃(100) (orthorhombic perovskite structure)", "family": "metal films on oxides and halides", "design": {"metal": "Al3Sc(111)", "substrate": "YAlO3(100)"}, "interface": "Al₃Sc(111) on YAlO₃(100) (orthorhombic perovskite structure)", "metal_structure": "L1₂", "model": "A clean film on a clean face, at 0 K. It is strained to a common cell with at least six of its atoms to a layer, and never to a smaller one or a multiple of that, even where the two lattices match, so it usually meets the face at many different sites. The work of adhesion is the work to part them, or twice the metal's surface energy if that is less. The contact angle follows from it by the Young–Dupré equation.", "method": "r²SCAN+rVV10 with PAW at 450 eV, in the DFT code. The learned potential PET-MAD searched for the face's reconstruction and the film's placing, and DFT relaxed the lowest that it found, with the ceramic's lower half held and the film's outer layers rigid. There is no dipole correction. Each material's crystal and surface energy, and an insulator's band edges, were calculated once beforehand, and aren't among this design's timed runs.", "check_against_measurements": {"summary": "The work of adhesion was compared with published wetting, mostly read at second hand (Harding 1970, Ogino 1973, Li 1992, Gladkikh 2015, and others). Nearly all is of liquid drops, whose works were divided by 0.78, the median ratio of the liquids' measured tensions to the calculated surface energies. On 46 pairs, changes were 0.73 J/m² off, against 0.84 for predicting none, but changes of substrate alone were no better than predicting none, and Fe, Co and Ni on silica came out about 1 J/m² too low. So the least change is supported only for a change of metal. A single contact angle, fitted to all pairs, does better, at 0.60. Pairs that reacted in the laboratory were left out, though some are allowed here, such as Ti on MgO. The angle was not scored, and the height and the barrier are unchecked. Three pairs that were found later, on Y₂O₃ and BaTiO₃, were missed by 0.4 to 0.6 J/m², and leave those figures nearly as they are. Only 16 of the listed crystals were compared, so the rest are unchecked, as are films of Sb, Bi and compounds.", "properties": {"work of adhesion": {"bar": "missed, with an error in a change of 0.73 J/m² where at most 0.45 was allowed, and 73% of signs right where 80% were needed", "least_change_taken_as_resolved": "0.8 J/m²"}}, "failed": {"a work of adhesion's change between two substrates": "an error in a change of 0.68 J/m², against a bar of 0.45 and 0.60 for predicting no change"}}, "warnings": ["To fit the cell, the film is strained by over 7% in one direction, far more than a thick film would hold. The work to part is that strained film's, while the metal's surface energy, which sets the contact angle and caps the work of adhesion, is the unstrained one.", "The film is perfectly ordered, and none of its elements is let gather at a face. Its contact angle is only formal."], "work_of_adhesion_J_per_m2": 1.39, "work_to_part_J_per_m2": 1.39, "work_to_part_before_sides_relax_J_per_m2": 1.89, "work_to_part_by_PET_MAD_J_per_m2": 1.14, "given_back_as_sides_relax_J_per_m2": {"film": 0.19, "ceramic": 0.31}, "contact_angle_degrees": 94, "metal_surface_energy_J_per_m2": 1.5, "ceramic_surface_energy_mean_of_both_faces_J_per_m2": 1.93, "first_layer_above_highest_ceramic_atom_angstrom": 2.08, "first_layer_to_nearest_ceramic_atom": {"Al–O": {"least_angstrom": 1.86, "mean_angstrom": 3.1, "film_atoms": 12, "film_atoms_near_the_least": 2, "near_means_within_angstrom": 0.35}, "Al–Y": {"least_angstrom": 3.09, "mean_angstrom": 3.53, "film_atoms": 12, "film_atoms_near_the_least": 6, "near_means_within_angstrom": 0.35}, "Al–Al": {"least_angstrom": 3.18, "mean_angstrom": 3.67, "film_atoms": 12, "film_atoms_near_the_least": 4, "near_means_within_angstrom": 0.35}, "Sc–O": {"least_angstrom": 2.05, "mean_angstrom": 2.1, "film_atoms": 4, "film_atoms_near_the_least": 4, "near_means_within_angstrom": 0.35}, "Sc–Y": {"least_angstrom": 3.19, "mean_angstrom": 3.38, "film_atoms": 4, "film_atoms_near_the_least": 3, "near_means_within_angstrom": 0.35}, "Sc–Al": {"least_angstrom": 3.39, "mean_angstrom": 3.42, "film_atoms": 4, "film_atoms_near_the_least": 4, "near_means_within_angstrom": 0.35}}, "in_the_top_angstrom_of_a_cell_of_the_bare_face": "4 O, 1 Y and 2 Al", "area_angstrom2": 114.2, "film_principal_strains": [0.0999, -0.0999], "angle_as_laid_between_film_shortest_in_plane_bond_and_face_shortest_repeat_degrees": 19.6, "k_mesh": [3, 2, 1], "electron_barrier_with_HSE06_edges_eV": 2.83, "ceramic_HSE06_gap_on_its_mesh_eV": 7.38, "barrier_range_over_the_middle_atoms_eV": 0.23, "barrier_definition": "The bulk's HSE06 conduction edge, lined up on the electrostatic potential at the slab's middle atoms, less the slab's r²SCAN+rVV10 Fermi level. The range is the span of those atoms' line-ups. That span is between single sites of a thin, relaxed slab, and isn't the mean's error. In 173 test designs the innermost atoms alone moved the mean by at most about 0.25 eV.", "bulk_HSE06_and_r2SCAN_edges_seconds_on_16_CPUs": 37, "crystals": ["YAlO₃ is indexed in Pnma, with a = 5.310 Å, b = 7.362 Å, c = 5.168 Å, as DFT relaxed it. It started from the Materials Project's entry mp-3792, which PET-MAD relaxed first.", "Al₃Sc is indexed in Pm-3m, with a = 4.079 Å, as DFT relaxed it. It started from the Materials Project's entry mp-2121, which PET-MAD relaxed first."], "structure_relaxed_by_PET_MAD": {"cell_angstrom": [[-7.362, 5.168, 0.0], [-7.362, -10.337, 0.0], [0.0, 0.0, 30.226]], "elements": ["O", "O", "O", "O", "O", "O", "Y", "Y", "Y", "O", "O", "O", "Al", "Al", "Al", "Al", "Al", "Al", "O", "O", "O", "Y", "Y", "Y", "O", "O", "O", "O", "O", "O", "O", "O", "O", "O", "O", "O", "Y", "Y", "Y", "O", "O", "O", "Al", "Al", "Al", "Al", "Al", "Al", "O", "O", "O", "Y", "Y", "Y", "O", "O", "O", "O", "O", "O", "O", "O", "O", "O", "O", "O", "Y", "Y", "Y", "O", "O", "O", "Al", "Al", "Al", "Al", "Al", "Al", "O", "O", "O", "Y", "Y", "Y", "O", "O", "O", "O", "O", "O", "O", "O", "O", "O", "O", "O", "Y", "Y", "Y", "O", "O", "O", "Al", "Al", "Al", "Al", "Al", "Al", "O", "O", "O", "Y", "Y", "Y", "O", "O", "O", "O", "O", "O", "Al", "Al", "Al", "Al", "Al", "Al", "Al", "Al", "Al", "Al", "Al", "Al", "Sc", "Sc", "Sc", "Sc", "Al", "Al", "Al", "Al", "Al", "Al", "Al", "Al", "Al", "Al", "Al", "Al", "Sc", "Sc", "Sc", "Sc", "Al", "Al", "Al", "Al", "Al", "Al", "Al", "Al", "Al", "Al", "Al", "Al", "Sc", "Sc", "Sc", "Sc", "Al", "Al", "Al", "Al", "Al", "Al", "Al", "Al", "Al", "Al", "Al", "Al", "Sc", "Sc", "Sc", "Sc"], "positions_angstrom": [[-7.246, -8.692, 5.5], [-7.246, 1.644, 5.5], [-7.246, -3.524, 5.5], [-11.162, -3.524, 5.5], [-3.8, 1.644, 5.5], [-3.8, -3.524, 5.5], [-9.204, -2.726, 6.146], [-9.204, -7.895, 6.146], [-9.204, 2.442, 6.146], [-5.522, -5.597, 6.19], [-12.885, -5.597, 6.19], [-5.522, -0.428, 6.19], [-7.26, -5.041, 6.499], [-14.622, -5.041, 6.499], [-7.26, 0.127, 6.499], [-11.147, -5.041, 6.499], [-3.785, 0.127, 6.499], [-3.785, -5.041, 6.499], [-9.203, -4.952, 6.425], [-1.841, 0.217, 6.425], [-9.203, 0.217, 6.425], [-12.885, -2.613, 6.552], [-5.522, 2.555, 6.552], [-5.522, -2.613, 6.552], [-10.752, -1.499, 7.439], [-10.752, -6.668, 7.439], [-3.39, -1.499, 7.439], [-7.655, -1.499, 7.439], [-7.655, -6.668, 7.439], [-7.655, 3.669, 7.439], [-11.364, -4.132, 8.054], [-4.002, 1.036, 8.054], [-4.002, -4.132, 8.054], [-7.042, -9.301, 8.054], [-7.042, 1.036, 8.054], [-7.042, -4.132, 8.054], [-9.203, -0.115, 8.748], [-9.203, -5.284, 8.748], [-1.841, -0.115, 8.748], [-5.522, -7.305, 8.93], [-5.522, 3.032, 8.93], [-5.522, -2.137, 8.93], [-7.33, -2.571, 9.038], [-7.33, -7.74, 9.038], [-7.33, 2.597, 9.038], [-11.076, -2.571, 9.038], [-3.714, 2.597, 9.038], [-3.714, -2.571, 9.038], [-9.203, -2.997, 9.087], [-9.203, -8.166, 9.087], [-9.203, 2.172, 9.087], [-12.884, -5.116, 9.427], [-5.522, 0.053, 9.427], [-5.522, -5.116, 9.427], [-7.685, -1.067, 10.169], [-7.685, -6.236, 10.169], [-7.685, 4.102, 10.169], [-10.72, -1.067, 10.169], [-10.72, -6.236, 10.169], [-3.358, -1.067, 10.169], [-7.054, -8.812, 10.697], [-7.058, 1.528, 10.695], [-7.053, -3.64, 10.692], [-11.353, -3.639, 10.69], [-3.986, 1.525, 10.692], [-3.987, -3.642, 10.706], [-9.21, -2.534, 11.376], [-9.198, -7.73, 11.369], [-1.837, -2.522, 11.387], [-5.519, -5.59, 11.674], [-12.872, -5.591, 11.68], [-5.533, -0.418, 11.702], [-7.375, -5.189, 11.759], [-0.015, -0.001, 11.783], [-7.397, -0.008, 11.751], [-11.015, -5.178, 11.743], [-3.657, -0.008, 11.772], [-11.03, -0.016, 11.776], [-9.196, -4.733, 11.877], [-1.837, 0.406, 11.929], [-9.211, 0.442, 11.912], [-12.876, -2.661, 12.062], [-5.522, 2.516, 12.035], [-5.526, -2.68, 12.042], [-10.721, -1.555, 12.799], [-10.686, -6.715, 12.799], [-3.378, -1.561, 12.803], [-7.696, -1.542, 12.802], [-7.692, -6.748, 12.773], [-7.672, 3.631, 12.821], [-11.328, -4.134, 13.42], [-3.993, 1.018, 13.405], [-3.982, -4.166, 13.489], [-7.024, -9.312, 13.426], [-7.095, 1.057, 13.441], [-7.06, -4.188, 13.44], [-9.199, 0.03, 14.199], [-9.208, -5.2, 14.131], [-1.847, -0.148, 14.256], [-5.521, -7.43, 14.353], [-5.473, 2.915, 14.29], [-5.558, -2.298, 14.291], [-7.448, -2.564, 14.312], [-7.469, -7.724, 14.309], [-7.395, 2.668, 14.378], [-10.946, -2.523, 14.356], [-10.932, -7.739, 14.306], [-3.648, -2.53, 14.35], [-9.195, -3.049, 14.522], [-9.2, -8.312, 14.52], [-9.204, 2.242, 14.537], [-12.835, -5.197, 14.749], [-5.56, -0.072, 14.646], [-5.528, -5.265, 14.889], [-7.557, -1.102, 15.434], [-7.673, -6.25, 15.37], [-7.426, 4.14, 15.491], [-10.772, -1.037, 15.43], [-10.748, -6.305, 15.457], [-3.642, -1.062, 15.446], [-20.066, -3.704, 17.508], [-14.523, -3.645, 17.746], [-23.737, -8.817, 17.672], [-18.239, -8.862, 17.782], [-18.506, -1.402, 17.276], [-20.33, -11.762, 17.921], [-22.124, -6.529, 17.282], [-16.644, -6.678, 17.891], [-17.254, -3.884, 17.654], [-11.828, -3.939, 17.536], [-20.96, -9.035, 17.57], [-15.516, -9.098, 17.622], [-14.012, -6.384, 17.535], [-15.616, -1.14, 17.35], [-17.638, -11.527, 17.444], [-19.22, -6.324, 17.477], [-15.214, -7.517, 19.993], [-17.057, -2.322, 19.872], [-18.883, -12.66, 19.97], [-20.752, -7.494, 19.857], [-13.238, -4.7, 19.915], [-22.435, -9.864, 19.858], [-16.933, -9.903, 19.948], [-18.767, -4.677, 19.877], [-12.464, -7.326, 19.943], [-14.34, -2.164, 20.068], [-16.133, -12.495, 19.957], [-18.026, -7.341, 20.081], [-16.02, -4.87, 20.055], [-10.492, -4.874, 19.974], [-19.698, -10.008, 20.095], [-14.168, -10.04, 19.987], [-12.017, -5.726, 22.371], [-21.219, -10.895, 22.371], [-15.698, -10.895, 22.371], [-17.538, -5.726, 22.371], [-13.857, -8.31, 22.371], [-15.698, -3.142, 22.371], [-17.538, -13.479, 22.371], [-19.379, -8.31, 22.371], [-14.777, -5.726, 22.371], [-16.618, -0.558, 22.371], [-18.458, -10.895, 22.371], [-20.299, -5.726, 22.371], [-18.458, -3.142, 22.371], [-12.937, -3.142, 22.371], [-22.14, -8.31, 22.371], [-16.618, -8.31, 22.371], [-19.992, -4.003, 24.726], [-14.471, -4.003, 24.726], [-23.673, -9.172, 24.726], [-18.152, -9.172, 24.726], [-18.152, -1.419, 24.726], [-19.992, -11.756, 24.726], [-21.833, -6.588, 24.726], [-16.311, -6.588, 24.726], [-17.231, -4.003, 24.726], [-11.71, -4.003, 24.726], [-20.912, -9.172, 24.726], [-15.391, -9.172, 24.726], [-13.55, -6.588, 24.726], [-15.391, -1.419, 24.726], [-17.231, -11.756, 24.726], [-19.072, -6.588, 24.726]]}, "structure_relaxed_by_DFT": {"cell_angstrom": [[-7.362, 5.168, 0.0], [-7.362, -10.337, 0.0], [0.0, 0.0, 30.226]], "elements": ["O", "O", "O", "O", "O", "O", "Y", "Y", "Y", "O", "O", "O", "Al", "Al", "Al", "Al", "Al", "Al", "O", "O", "O", "Y", "Y", "Y", "O", "O", "O", "O", "O", "O", "O", "O", "O", "O", "O", "O", "Y", "Y", "Y", "O", "O", "O", "Al", "Al", "Al", "Al", "Al", "Al", "O", "O", "O", "Y", "Y", "Y", "O", "O", "O", "O", "O", "O", "O", "O", "O", "O", "O", "O", "Y", "Y", "Y", "O", "O", "O", "Al", "Al", "Al", "Al", "Al", "Al", "O", "O", "O", "Y", "Y", "Y", "O", "O", "O", "O", "O", "O", "O", "O", "O", "O", "O", "O", "Y", "Y", "Y", "O", "O", "O", "Al", "Al", "Al", "Al", "Al", "Al", "O", "O", "O", "Y", "Y", "Y", "O", "O", "O", "O", "O", "O", "Al", "Al", "Al", "Al", "Al", "Al", "Al", "Al", "Al", "Al", "Al", "Al", "Sc", "Sc", "Sc", "Sc", "Al", "Al", "Al", "Al", "Al", "Al", "Al", "Al", "Al", "Al", "Al", "Al", "Sc", "Sc", "Sc", "Sc", "Al", "Al", "Al", "Al", "Al", "Al", "Al", "Al", "Al", "Al", "Al", "Al", "Sc", "Sc", "Sc", "Sc", "Al", "Al", "Al", "Al", "Al", "Al", "Al", "Al", "Al", "Al", "Al", "Al", "Sc", "Sc", "Sc", "Sc"], "positions_angstrom": [[-7.246, -8.692, 5.5], [-7.246, 1.644, 5.5], [-7.246, -3.524, 5.5], [-11.162, -3.524, 5.5], [-3.8, 1.644, 5.5], [-3.8, -3.524, 5.5], [-9.204, -2.726, 6.146], [-9.204, -7.895, 6.146], [-9.204, 2.442, 6.146], [-5.522, -5.597, 6.19], [-12.885, -5.597, 6.19], [-5.522, -0.428, 6.19], [-7.26, -5.041, 6.499], [-14.622, -5.041, 6.499], [-7.26, 0.127, 6.499], [-11.147, -5.041, 6.499], [-3.785, 0.127, 6.499], [-3.785, -5.041, 6.499], [-9.203, -4.952, 6.425], [-1.841, 0.217, 6.425], [-9.203, 0.217, 6.425], [-12.885, -2.613, 6.552], [-5.522, 2.555, 6.552], [-5.522, -2.613, 6.552], [-10.752, -1.499, 7.439], [-10.752, -6.668, 7.439], [-3.39, -1.499, 7.439], [-7.655, -1.499, 7.439], [-7.655, -6.668, 7.439], [-7.655, 3.669, 7.439], [-11.364, -4.132, 8.054], [-4.002, 1.036, 8.054], [-4.002, -4.132, 8.054], [-7.042, -9.301, 8.054], [-7.042, 1.036, 8.054], [-7.042, -4.132, 8.054], [-9.203, -0.115, 8.748], [-9.203, -5.284, 8.748], [-1.841, -0.115, 8.748], [-5.522, -7.305, 8.93], [-5.522, 3.032, 8.93], [-5.522, -2.137, 8.93], [-7.33, -2.571, 9.038], [-7.33, -7.74, 9.038], [-7.33, 2.597, 9.038], [-11.076, -2.571, 9.038], [-3.714, 2.597, 9.038], [-3.714, -2.571, 9.038], [-9.203, -2.997, 9.087], [-9.203, -8.166, 9.087], [-9.203, 2.172, 9.087], [-12.884, -5.116, 9.427], [-5.522, 0.053, 9.427], [-5.522, -5.116, 9.427], [-7.685, -1.067, 10.169], [-7.685, -6.236, 10.169], [-7.685, 4.102, 10.169], [-10.72, -1.067, 10.169], [-10.72, -6.236, 10.169], [-3.358, -1.067, 10.169], [-7.052, -8.81, 10.67], [-7.063, 1.53, 10.667], [-7.052, -3.64, 10.665], [-11.358, -3.638, 10.661], [-3.988, 1.529, 10.665], [-3.99, -3.641, 10.678], [-9.22, -2.525, 11.403], [-9.196, -7.727, 11.389], [-1.838, -2.516, 11.411], [-5.523, -5.58, 11.658], [-12.874, -5.586, 11.663], [-5.535, -0.398, 11.673], [-7.375, -5.175, 11.754], [-0.016, 0.01, 11.78], [-7.402, 0.007, 11.748], [-11.018, -5.166, 11.734], [-3.66, 0.005, 11.767], [-11.036, 0.0, 11.782], [-9.198, -4.729, 11.842], [-1.838, 0.41, 11.896], [-9.218, 0.446, 11.889], [-12.875, -2.653, 12.056], [-5.532, 2.515, 12.026], [-5.526, -2.656, 12.016], [-10.751, -1.543, 12.783], [-10.7, -6.695, 12.772], [-3.393, -1.543, 12.772], [-7.684, -1.527, 12.762], [-7.684, -6.729, 12.751], [-7.66, 3.643, 12.802], [-11.333, -4.12, 13.367], [-4.001, 1.03, 13.365], [-3.991, -4.147, 13.452], [-7.019, -9.296, 13.381], [-7.103, 1.069, 13.389], [-7.061, -4.172, 13.405], [-9.205, 0.061, 14.218], [-9.217, -5.176, 14.126], [-1.852, -0.143, 14.261], [-5.537, -7.434, 14.328], [-5.476, 2.899, 14.259], [-5.565, -2.271, 14.229], [-7.446, -2.541, 14.258], [-7.474, -7.713, 14.28], [-7.398, 2.674, 14.361], [-10.959, -2.513, 14.348], [-10.934, -7.727, 14.259], [-3.669, -2.51, 14.314], [-9.196, -3.017, 14.413], [-9.204, -8.296, 14.418], [-9.22, 2.286, 14.454], [-12.821, -5.199, 14.69], [-5.577, -0.043, 14.638], [-5.543, -5.266, 14.845], [-7.551, -1.108, 15.388], [-7.68, -6.248, 15.341], [-7.408, 4.163, 15.443], [-10.789, -1.018, 15.402], [-10.762, -6.314, 15.414], [-3.672, -1.046, 15.402], [-20.06, -3.701, 17.48], [-14.518, -3.633, 17.717], [-23.716, -8.811, 17.645], [-18.193, -8.855, 17.719], [-18.518, -1.418, 17.22], [-20.325, -11.773, 17.881], [-22.119, -6.533, 17.224], [-16.643, -6.671, 17.918], [-17.229, -3.883, 17.573], [-11.799, -3.911, 17.411], [-20.921, -9.024, 17.513], [-15.5, -9.072, 17.473], [-14.031, -6.378, 17.435], [-15.611, -1.147, 17.306], [-17.632, -11.53, 17.394], [-19.199, -6.35, 17.409], [-15.198, -7.513, 19.946], [-17.053, -2.326, 19.828], [-18.882, -12.673, 19.913], [-20.748, -7.488, 19.826], [-13.227, -4.706, 19.854], [-22.43, -9.868, 19.843], [-16.91, -9.889, 19.891], [-18.756, -4.689, 19.839], [-12.456, -7.336, 19.888], [-14.33, -2.162, 20.034], [-16.13, -12.484, 19.928], [-18.025, -7.346, 20.056], [-16.015, -4.86, 20.01], [-10.484, -4.884, 19.889], [-19.682, -10.002, 20.022], [-14.159, -10.038, 19.907], [-11.998, -5.738, 22.303], [-21.201, -10.906, 22.303], [-15.679, -10.906, 22.303], [-17.52, -5.738, 22.303], [-13.839, -8.322, 22.303], [-15.679, -3.154, 22.303], [-17.52, -13.49, 22.303], [-19.36, -8.322, 22.303], [-14.759, -5.738, 22.303], [-16.6, -0.569, 22.303], [-18.44, -10.906, 22.303], [-20.281, -5.738, 22.303], [-18.44, -3.154, 22.303], [-12.918, -3.154, 22.303], [-22.121, -8.322, 22.303], [-16.6, -8.322, 22.303], [-19.974, -4.015, 24.658], [-14.452, -4.015, 24.658], [-23.655, -9.184, 24.658], [-18.133, -9.184, 24.658], [-18.133, -1.431, 24.658], [-19.974, -11.768, 24.658], [-21.814, -6.599, 24.658], [-16.293, -6.599, 24.658], [-17.213, -4.015, 24.658], [-11.692, -4.015, 24.658], [-20.894, -9.184, 24.658], [-15.372, -9.184, 24.658], [-13.532, -6.599, 24.658], [-15.372, -1.431, 24.658], [-17.213, -11.768, 24.658], [-19.054, -6.599, 24.658]]}, "run_times": ["search of a film's placings with PET-MAD (184 atoms): 212 s on 16 vCPUs (AMD EPYC).", "r²SCAN+rVV10 relaxation of a slab, 5 runs (64 to 184 atoms): 77 to 406 s each on 16 vCPUs (AMD EPYC, Intel Xeon).", "r²SCAN+rVV10 levels of a slab (184 atoms): 81 s on 16 vCPUs (AMD EPYC)."]}